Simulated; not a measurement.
{"formula": "Co2Pd3", "space_group": "R-3m", "property": "orbital make-up of the electronic states", "method": {"name": "r²SCAN, with Löwdin's projections of the states", "program": "our DFT code", "known_error": "In our tests on 61 crystals, our DFT code and VASP agreed within 0.05 eV on a centre and 1 point on a share nine times in ten, but another choice of orbitals often changes a share by 10 to 60% of itself, and typically moves a centre by 0.1 eV, or by 0.3 for an early metal's d and 0.7 for a metal's p."}, "notes": ["Our DFT code projects the states on free atoms' orbitals, made orthogonal by Löwdin's method, and our own script averages over energy, so counts and shares are approximate.", "A shell's centre is the mean energy of the middle 80% of its filled states, over all its element's atoms, and its marks are the means around their 10% and 90% points. Its count includes its share of the bonds, so a formally empty shell has one too.", "Energies are from the Fermi level, and states are counted down to −12 eV. A shell may have gaps between its marks, so its centre is a mean and needn't be a level. Weight in a distant band can pull a mark far out, and the centre too.", "Densities of states are of both spins, and are converged to about 5%, except beside narrow peaks and in dips. Those at the Fermi level are averaged over about 0.1 eV, so beside a steep edge they take in its tail.", "The rest of the states lies in shells that aren't named, such as most elements' outer s, or in no orbital, as between the atoms. Most metals' empty p shells aren't projected on, so their neighbours' counts and shares take in part of that weight.", "The remaining notes are on the crystal's structure and ground state.", "r²SCAN puts the magnetic metals Cr, Fe and Co too low in energy beside many of their compounds, so one that has been made can seem unstable, most of all where that element is among its competing phases.", "r²SCAN can give a metal moments that are too large, or that the real one lacks, and can choose the wrong order."], "values": {"filled_shells": {"Co 3d": {"electrons_per_atom": 7.7, "centre_eV": -2.83, "lower_mark_eV": -4.8, "upper_mark_eV": -0.7}, "Pd 4d": {"electrons_per_atom": 9.3, "centre_eV": -2.87, "lower_mark_eV": -5.0, "upper_mark_eV": -0.7}}, "states_at_the_fermi_level_per_eV_per_atom": 0.97, "mean_states_per_eV_per_atom_in_ranges_from_the_fermi_level": {"−1.5 to 0 eV": 1.36, "−0.3 to 0 eV": 1.13, "0 to 0.3 eV": 0.87, "0 to 1.5 eV": 0.81}, "shares_at_the_fermi_level_percent": {"Pd 4d": 51, "Co 3d": 40, "the rest": 10}, "states_at_the_fermi_level_per_eV_per_atom_of_its_element": {"Co 3d": 0.96, "Pd 4d": 0.82}}, "structure": {"cell": {"a": 2.692, "c": 32.246}, "sites": [["Co", "6c", 0, 0, 0.1959], ["Pd", "3a", 0, 0, 0], ["Pd", "6c", 0, 0, 0.406]], "relaxed_in": "r²SCAN", "starting_structure": "a calculated one from the Alexandria database"}, "ground_state": {"method": "r²SCAN", "program": "our DFT code", "energy_above_hull_meV_per_atom": 74, "magnetic_order": "ferromagnetic"}, "notes_on_the_results": {"notes": ["Within 1.5 eV of the Fermi level the density of states, per eV and atom and averaged over about 0.1 eV, is highest (1.56) at −0.60 eV. Within 1.5 eV of the Fermi level it is lowest (0.41) at the upper end of that range."]}, "run_times": {"this_property": ["Our DFT code, r²SCAN single point with density of states (5 atoms, 15×15×15 k-mesh, 28×28×28 k-mesh for the density of states, spin-polarised): 97 s on 16 vCPUs (AMD EPYC)."]}}